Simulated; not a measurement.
{"formula": "Ag3CrO4F", "space_group": "P-43m", "property": "dielectric response", "method": {"name": "r²SCAN perturbation theory, at 0 K", "program": "dft", "known_error": "In our tests against measurements, in r²SCAN, electronic permittivities over 5, in transition metals' compounds, were typically 16% too high (12 crystals), and static ones under 20 in those compounds were 13% off (10, mostly measured at room temperature)."}, "notes": ["In our tests on crystals that have gaps under 1.5 eV and no Pb or Bi, the electronic permittivity was up to 40% off.", "The indices and the reflectance, at normal incidence, hold well below the gap and above the vibrations, and the polarisability is by Clausius and Mossotti's relation.", "Tensors have x along a and y in the plane of a and b, and a Born tensor is that of the atom at its site's listed position, with a row for each direction of the field.", "The listed frequencies are harmonic, at Γ and transverse, with each degenerate set given once. Stability away from Γ wasn't calculated.", "The static permittivity is for a cell that keeps its shape, so it leaves out any part from a piezoelectric strain.", "The remaining notes are on the crystal's structure and ground state.", "The gap in r²SCAN is typically 20 to 30% too narrow, by our tests."], "caution": "Some of these results are doubtful; see the notes after them.", "values": {"static_permittivity": 10.8, "electronic_permittivity": 5.5, "ionic_permittivity": 5.28, "refractive_index": 2.35, "principal_refractive_indices": [2.346, 2.346, 2.346], "birefringence": 0.0, "reflectance_below_the_gap": 0.162, "electronic_polarisability_Å3_per_formula_unit": 18.3, "static_permittivity_tensor": [[10.8, 0, 0], [0, 10.8, 0], [0, 0, 10.8]], "electronic_permittivity_tensor": [[5.5, 0, 0], [0, 5.5, 0], [0, 0, 5.5]], "born_charges_e": [{"site": "Ag", "mean": 1.26, "tensor": [[1.41, 0, 0], [0, 1.19, 0], [0, 0, 1.19]]}, {"site": "Cr", "mean": 4.1}, {"site": "O", "mean": -1.57, "tensor": [[-1.57, -0.99, -0.99], [-0.99, -1.57, -0.99], [-0.99, -0.99, -1.57]]}, {"site": "F", "mean": -1.6}], "infrared_active_frequencies_cm-1": [67, 128, 199, 367, 865], "permittivity_that_each_adds": [0.0, 3.52, 1.03, 0.05, 0.69], "other_optical_frequencies_cm-1": [33, 179, 354, 855], "highest_polar_longitudinal_frequency_cm-1": 919}, "structure": {"cell": {"a": 5.033}, "sites": [["Ag", "3c", 0, 0.5, 0.5], ["Cr", "1a", 0, 0, 0], ["O", "4e", 0.1896, 0.1896, 0.1896], ["F", "1b", 0.5, 0.5, 0.5]], "relaxed_in": "r²SCAN", "starting_structure": "a calculated one, made by putting other elements into a structure from the Materials Project or the Crystallography Open Database and relaxing it with the learned potential PET-OMat"}, "ground_state": {"method": "r²SCAN", "program": "dft", "energy_above_hull_meV_per_atom": 12, "magnetic_order": "none"}, "notes_on_the_results": {"notes": ["The k-mesh may be coarse for the vibrations. It wasn't refined further, since a small error in their forces would change the static permittivity by under 4%.", "Of the 5.28 that the ions add to the mean permittivity, 3.52 comes from the vibration at 128 cm⁻¹ (kinetic energy 32% Ag, 32% O and 27% Cr), 1.03 from that at 199 cm⁻¹ (80% F and 12% O) and 0.69 from that at 865 cm⁻¹ (67% O and 33% Cr). The polar vibrations' mean frequency, weighted by what each adds and taken over inverse squares, is 148 cm⁻¹.", "The lowest optical vibration's kinetic energy is 87% Ag and 13% O, and the highest one's 67% O and 33% Cr."]}, "run_times": {"this_property": ["r²SCAN DFPT Γ-point phonons, permittivity and Born charges with their ground state (9 atoms, 108 k-points, further k-points of its own for the field's response): 50 s on 4 vCPUs (AMD EPYC)."]}}